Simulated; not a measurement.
{"formula": "ZnMn3O10", "space_group": "P-1", "property": "band gap", "method": {"name": "HSE06, without phonons or spin–orbit coupling", "program": "dft", "known_error": "In our tests on 44 magnetic insulators of 3d metals, HSE06 missed the measured gap, mostly an edge of absorption, by 0.7 eV on average, and was usually too wide."}, "notes": ["Those differ slightly, which adds to the error of any difference between the runs, and can by itself fail a check.", "Whether the gap is direct is judged in the zone of the magnetic cell, which is twice as large as the crystal's primitive cell and folds its bands.", "Excitations within a partly filled d shell can absorb light far below this gap.", "The remaining notes are on the crystal's structure and ground state.", "r²SCAN+U+rVV10 can choose the wrong magnetic order, or give one to a crystal that really has none."], "caution": "The crystal's structure or ground state is in some doubt; see the notes after the results.", "values": {"band_gap_eV": 3.51, "gap_type": "direct", "least_direct_gap_eV": 3.51, "sizes_of_the_largest_moments_within_atomic_spheres_μB": {"Mn": 2.66, "O": 0.56}}, "structure": {"cell": {"a": 7.568, "b": 7.563, "c": 7.85, "alpha": 114.08, "beta": 82.39, "gamma": 119.93}, "sites": [["Zn", "2i", 0.0219, 0.1039, 0.2175], ["Mn", "2i", 0.1427, 0.7146, -0.0006], ["Mn", "2i", 0.2856, 0.4288, 0.0017], ["Mn", "2i", 0.4281, 0.1431, 0.0006], ["O", "2i", 0.0392, 0.1934, 0.8564], ["O", "2i", 0.0595, 0.468, 0.4966], ["O", "2i", 0.1089, 0.5386, 0.1354], ["O", "2i", 0.2024, 0.0065, 0.5092], ["O", "2i", 0.1953, 0.8788, 0.854], ["O", "2i", 0.2204, 0.1659, 0.4924], ["O", "2i", 0.32, 0.6035, 0.8679], ["O", "2i", 0.2772, 0.279, 0.1476], ["O", "2i", 0.3911, 0.9673, 0.1344], ["O", "2i", 0.46, 0.3144, 0.8658]], "relaxed_in": "r²SCAN+U+rVV10 (U = 1.7 eV on Mn)", "starting_structure": "a calculated one from the Alexandria database"}, "ground_state": {"method": "r²SCAN+U+rVV10", "program": "dft", "energy_above_hull_meV_per_atom": 75, "band_gap_eV": 1.99, "magnetic_order": "antiferromagnetic", "kind_of_order_is_decided_in_this_method": false}, "notes_on_the_results": {"notes": ["The remaining notes are on the crystal's structure and ground state.", "The crystal's relaxation moved far from the starting structure.", "The crystal holds O₂ or O₃ units that are hardly reduced. They gain from oxygen's fitted energy without having reacted, so it looks more stable than it is.", "The magnetic order is undecided, since the lowest states are too close to rank with confidence.", "In its magnetic order, a distortion shifts atoms by up to 0.02 Å, which is averaged out in the structure that is given."]}, "run_times": {"this_property": ["HSE06 single point with band energies (56 atoms, 12 k-points, bands at 8 k-points, spin-polarised): 5.3 min on 32 vCPUs (Intel Xeon).", "PBEsol+U single point (56 atoms, 4 k-points, spin-polarised): 35 s on 4 vCPUs (Intel Xeon).", "PBEsol+U single point (56 atoms, 4 k-points, spin-polarised): 23 s on 16 vCPUs (Intel Xeon).", "HSE06 single point with band energies, 2 runs (56 atoms, 12 k-points, bands at 8 k-points, spin-polarised): 29 to 38 min each on 32 vCPUs (Intel Xeon).", "PBEsol+U search for the lowest filling of the orbitals (56 atoms, 4 k-points, spin-polarised, light settings): 2.8 min on 4 vCPUs (Intel Xeon).", "Together these used 39 vCPU-hours."]}}